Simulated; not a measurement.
{"material": "amorphous Sb₃₈As₁₅Se₄₇", "family": "selector and phase-change alloys", "design": {"base": "Se", "second": "As", "second_percent": 15, "third": "Sb", "third_percent": 38, "fourth": null, "fourth_percent": 0}, "nominal_atomic_percent": {"As": 15.0, "Sb": 38.0, "Se": 47.0}, "method": "One cell of this glass, which learned potentials quenched from the melt and DFT then relaxed. One cell's values scatter about the glass's. The melts were cooled under a load, which was chosen to bring six trial glasses near their measured densities. So fast a quench leaves more disorder than a real glass has, and the composition may really crystallise or unmix. VASP then calculated the cells in r²SCAN+rVV10 at one k-point, without spin. A cell counts as relaxed if no force is over 0.15 eV/Å. A learned potential proposes how the ions follow a strain or a field, and directions in which it slides are pinned. That can leave one cell's modulus a fifth too high. The moduli are Voigt's averages, an upper bound. Neighbours are counted within 0.4 Å of the sum of their covalent radii but not across four-membered rings, and their means are over the atoms. The mean bond length averages each kind of bond's median. The formation energy is from the elements' crystals and molecules, whose runs had their own cutoff and k-meshes, with no correction. The electrons' responses are plain r²SCAN's. The spectrum is of independent electrons on a finer mesh, with the empty bands raised by HSE06's shift. Tauc's line is fitted where α is 100,000 to 400,000 per cm. The index is at 1550 nm, from that spectrum alone. The index leaves out the defects' absorption, below the Tauc gap or under 0.25 eV in r²SCAN. A nearly gapless cell's index can be a fifth from the others'.", "check_against_measurements": {"summary": "Against measurements on chalcogenide films and glasses, this method's mean error, and its root-mean-square error in a change, were: density 3% low and 4% (32 cases, and 1 with no value); Young's modulus 14% low and 20% (32 cases); index 7% high and 11% (18 cases); dielectric constant κ 4% high and 24% (8 cases, and 2 with no value); Tauc gap 22% low and 29% (27 cases). Over amorphous materials of all sorts, they were 1% high and 2% for 50 bond lengths, and 1% high and 13% for 53 coordination numbers. Between like materials the Tauc gap did no better than predicting no change. There were too few cases to judge dielectric constant κ. No formation energy or thermal conductivity was compared.", "properties": {"density": {"bar": "met", "least_change_taken_as_resolved": "10%"}, "Young's modulus": {"bar": "missed, with an error in a change of 20%, against a bar of 13% and 44% for predicting no change", "least_change_taken_as_resolved": "22%"}, "refractive index": {"bar": "missed, with an error in a change of 11%, against a bar of 3.5% and 22% for predicting no change", "least_change_taken_as_resolved": "13%"}, "mean bond length": {"bar": "missed, with an error in a change of 2.7% among films, against a bar of 2% and 22% for predicting no change", "least_change_taken_as_resolved": "4%"}, "mean coordination number": {"bar": "missed, with an error in a change of 13% (15% among films), against a bar of 10% and 69% for predicting no change", "least_change_taken_as_resolved": "17%"}}, "failed": {"Tauc gap, between like materials": "an error in a change of 29%, against a bar of 9% and 24% for predicting no change"}}, "atoms_in_the_cell": {"As": 15, "Sb": 37, "Se": 46}, "density_g_per_cm3": 5.298, "youngs_modulus_gpa": 20.058, "mean_coordination": 2.612, "mean_bond_length_angstrom": 2.634, "formation_energy_ev_per_atom": -0.111, "bulk_modulus_gpa": 18.354, "shear_modulus_gpa": 7.61, "failures": [], "structure_from_the_learned_potential": {"cubic_cell_side_angstrom": 14.157, "positions_angstrom": {"As": [[10.389, 6.817, 5.299], [13.487, 7.696, 3.491], [7.194, 12.403, 10.849], [11.936, 6.151, 2.258], [10.175, 9.227, 2.307], [11.49, 8.854, 4.389], [12.515, 12.358, 13.357], [13.171, 8.099, 7.191], [3.145, 12.381, 1.143], [8.048, 8.04, 2.588], [10.765, 5.172, 11.266], [8.783, 5.978, 3.672], [10.141, 12.559, 13.729], [0.043, 6.5, 5.578], [9.081, 3.462, 10.812]], "Sb": [[9.868, 1.995, 8.684], [9.131, 7.466, 7.692], [4.182, 5.147, 1.936], [9.403, 11.955, 2.3], [9.564, 1.67, 12.751], [0.814, 4.381, 0.109], [8.059, 12.674, 8.322], [6.909, 9.495, 13.112], [12.26, 4.594, 5.711], [4.693, 13.358, 3.149], [12.653, 0.022, 10.779], [6.843, 9.741, 4.378], [13.737, 6.904, 9.548], [3.672, 0.15, 13.487], [6.688, 9.818, 10.269], [0.408, 10.268, 11.488], [3.983, 10.227, 9.154], [1.629, 2.497, 9.985], [7.582, 1.107, 4.897], [5.112, 13.745, 9.821], [4.229, 9.474, 1.608], [3.345, 6.198, 8.532], [13.608, 14.11, 7.078], [10.496, 1.456, 2.498], [1.038, 9.902, 7.271], [3.413, 5.629, 11.358], [1.704, 1.985, 2.688], [6.648, 5.558, 5.351], [8.262, 6.903, 13.564], [6.445, 4.115, 9.326], [7.015, 3.182, 0.65], [1.872, 10.183, 3.794], [13.213, 10.532, 1.046], [13.506, 0.37, 0.413], [2.314, 2.679, 6.297], [11.431, 11.182, 7.077], [11.278, 8.666, 14.009]], "Se": [[1.02, 9.485, 13.906], [5.755, 6.677, 9.89], [4.657, 4.289, 7.362], [8.072, 0.488, 2.229], [12.397, 2.046, 12.554], [6.35, 11.0, 1.765], [10.077, 14.043, 10.302], [9.573, 3.71, 0.389], [12.488, 8.74, 10.965], [1.011, 12.881, 2.005], [12.855, 5.894, 0.067], [7.355, 1.453, 8.131], [4.882, 7.316, 3.218], [13.967, 2.168, 5.349], [2.441, 0.757, 8.09], [8.674, 11.442, 4.973], [11.587, 5.459, 9.025], [6.005, 3.049, 4.391], [11.006, 13.716, 6.583], [6.865, 8.205, 6.697], [6.182, 5.35, 13.444], [9.822, 2.442, 4.813], [3.161, 12.168, 10.619], [2.259, 4.395, 3.637], [2.616, 8.513, 5.66], [4.11, 3.118, 10.945], [1.25, 0.587, 12.726], [13.217, 11.878, 8.897], [2.741, 0.454, 4.507], [2.188, 8.605, 10.499], [0.729, 4.812, 11.711], [6.8, 1.478, 12.903], [1.139, 4.379, 8.138], [0.049, 11.307, 5.292], [12.554, 4.052, 3.162], [4.449, 8.663, 13.373], [3.898, 2.005, 1.139], [13.044, 1.805, 8.898], [9.148, 6.972, 11.089], [8.358, 4.825, 7.321], [2.409, 6.37, 0.504], [11.581, 13.126, 3.059], [5.462, 12.411, 7.591], [9.524, 10.379, 8.667], [3.956, 11.436, 4.745], [9.818, 10.448, 12.687]]}}, "structure_relaxed_by_dft": {"cubic_cell_side_angstrom": 14.265, "positions_angstrom": {"As": [[10.424, 6.874, 5.311], [13.466, 7.932, 3.56], [7.227, 12.481, 10.988], [11.916, 6.39, 2.264], [10.33, 9.23, 2.357], [11.454, 9.004, 4.545], [12.557, 12.715, 13.431], [13.321, 8.014, 7.264], [3.177, 12.498, 0.946], [8.115, 8.184, 2.652], [10.849, 5.065, 11.366], [8.813, 6.06, 3.656], [10.226, 12.869, 14.128], [0.021, 6.59, 5.49], [9.043, 3.411, 11.098]], "Sb": [[9.8, 2.054, 8.881], [9.175, 7.333, 7.698], [4.163, 5.283, 2.004], [9.475, 11.856, 2.622], [9.736, 1.562, 12.931], [0.661, 4.676, 0.242], [8.209, 12.658, 8.49], [7.085, 9.339, 13.301], [12.295, 4.76, 5.639], [5.007, 13.135, 2.827], [12.774, 0.079, 10.701], [6.864, 9.703, 4.575], [13.839, 6.576, 9.513], [3.684, 0.226, 13.449], [6.841, 9.876, 10.47], [0.519, 10.399, 11.612], [4.115, 10.111, 9.351], [1.513, 2.619, 9.913], [7.614, 1.117, 5.13], [5.137, 13.7, 9.788], [4.242, 9.538, 1.563], [3.488, 6.336, 8.639], [13.777, 0.006, 7.036], [10.637, 1.301, 2.777], [1.081, 9.838, 7.38], [3.398, 5.697, 11.496], [1.664, 1.862, 2.683], [6.679, 5.529, 5.366], [8.424, 6.726, 13.676], [6.321, 4.098, 9.508], [7.097, 3.057, 0.69], [1.891, 10.32, 3.82], [13.191, 10.757, 0.887], [13.78, 0.639, 0.107], [2.226, 2.683, 6.068], [11.655, 11.3, 7.295], [11.401, 9.074, 13.524]], "Se": [[1.011, 9.701, 14.077], [5.859, 6.699, 9.952], [4.616, 4.278, 7.493], [8.214, 0.407, 2.483], [12.492, 2.228, 12.578], [6.379, 11.138, 1.664], [10.174, 14.135, 10.381], [9.684, 3.496, 0.519], [12.61, 8.953, 11.19], [1.2, 13.205, 1.989], [12.833, 6.263, 0.058], [7.328, 1.484, 8.211], [4.801, 7.484, 3.305], [13.938, 2.166, 5.285], [2.39, 0.919, 8.064], [8.667, 11.506, 5.124], [11.618, 5.223, 9.067], [6.106, 3.093, 4.437], [11.117, 13.764, 6.711], [6.918, 8.327, 6.819], [6.351, 5.187, 13.481], [9.92, 2.348, 5.091], [3.229, 12.132, 10.69], [2.168, 4.478, 3.522], [2.674, 8.633, 5.686], [4.121, 3.188, 11.013], [1.27, 0.073, 12.494], [13.473, 12.097, 9.054], [3.012, 0.682, 4.568], [2.127, 8.604, 10.614], [0.81, 4.863, 11.913], [6.979, 1.265, 13.113], [1.072, 4.68, 8.202], [0.064, 11.286, 5.414], [12.603, 4.256, 3.093], [4.621, 8.548, 13.507], [3.513, 2.237, 0.768], [13.116, 1.876, 8.804], [9.258, 6.895, 11.206], [8.384, 4.838, 7.283], [2.43, 6.545, 0.519], [11.668, 13.071, 3.215], [5.615, 12.183, 7.694], [9.677, 10.483, 8.811], [3.977, 11.662, 4.673], [9.766, 11.027, 12.693]]}}, "run_times": ["melt and quench on a learned NEP in LAMMPS, and an anneal on PET-MAD-S 1.6, 6 runs (98 to 102 atoms): 772 to 1,103 s each on 4 vCPUs (AMD EPYC, Intel Xeon).", "r²SCAN+rVV10 relaxation in VASP, 6 runs (98 to 102 atoms): 483 to 1,266 s each on 16 vCPUs (AMD EPYC, Intel Xeon).", "r²SCAN response to a field in VASP, 4 runs (98 to 102 atoms): 2,138 to 6,138 s each on 16 vCPUs (AMD EPYC).", "r²SCAN+rVV10 force constants in VASP, 4 runs (98 to 102 atoms): 521 to 818 s each on 16 vCPUs (AMD EPYC).", "r²SCAN+rVV10 elastic constants in VASP, 6 runs (98 to 102 atoms): 775 to 1,458 s each on 16 vCPUs (AMD EPYC).", "HSE06 levels in VASP, 4 runs (98 to 102 atoms): 206 to 224 s each on 16 vCPUs (AMD EPYC).", "r²SCAN optical spectrum in VASP, 4 runs (98 to 102 atoms): 557 to 622 s each on 16 vCPUs (AMD EPYC)."]}